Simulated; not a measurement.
{"formula": "HgCrNpO6", "space_group": "C2/c", "property": "orbital make-up of the electronic states", "method": {"name": "r²SCAN+U (U = 1 eV on Cr and 1 eV on Np), with Löwdin's projections of the states", "program": "dft", "known_error": "We haven't tested it with a U on an f shell, and without a U another choice of orbitals often changes a share by 10 to 60% of itself, and typically moves a centre by 0.1 eV, or by 0.3 for an early metal's d and 0.7 for a metal's p."}, "notes": ["The DFT code projects the states on free atoms' orbitals, made orthogonal by Löwdin's method, and our own script averages over energy, so counts and shares are approximate.", "A shell's centre is the mean energy of the middle 80% of its filled states, over all its element's atoms, and its marks are the means around their 10% and 90% points. Its count includes its share of the bonds, so a formally empty shell has one too.", "What a shell has below the lowest energy that is counted, as in the 2s bands of N, O and F, is left out, so its count can be short.", "Energies are from the valence-band top, and states are counted down to −12 eV, or −17 for Hg 5d. A shell may have gaps between its marks, so its centre is a mean and needn't be a level. Weight in a distant band can pull a mark far out, and the centre too.", "The U lowers the filled states of the shell that it acts on and raises the empty ones, so these figures depend on its size.", "In reality the 5f states of Np are much changed by spin–orbit coupling and by correlation, which are left out, so their figures are only a rough guide.", "The shares of the highest filled and the lowest empty state are means over any states that are degenerate with them. Those within 0.3 eV can differ, since a flatter band nearby can outweigh that state.", "The rest of the states lies in shells that aren't named, such as most elements' outer s, or in no orbital, as between the atoms. Most metals' empty p shells aren't projected on, so their neighbours' counts and shares take in part of that weight.", "The d shell of Np is wide enough to take in part of the neighbours' states, so its weight in the filled states can be too high.", "These states are calculated without spin–orbit coupling, which would split Hg 5d.", "The remaining notes are on the crystal's structure and ground state.", "The ground state's moments on neptunium are the spins alone, without the orbital moments that spin–orbit coupling brings. The real moments on neptunium, and their order, may be quite different, or they may vanish.", "In our tests on oxides, the gap in r²SCAN with a U missed measured ones by 0.5 eV on average, and was about as often too wide as too narrow.", "r²SCAN+U can choose the wrong magnetic order, or give one to a crystal that really has none.", "With a U, an order of the d orbitals can distort a crystal far more than it really does."], "caution": "The crystal's structure or ground state is in some doubt; see the notes after the results.", "structure": {"cell": {"a": 5.568, "b": 8.901, "c": 10.01, "beta": 91.26}, "sites": [["Hg", "4a", 0, 0, 0], ["Cr", "4e", 0, 0.2826, 0.25], ["Np", "4e", 0, 0.6258, 0.25], ["O", "8f", 0.12, 0.4522, 0.1468], ["O", "8f", 0.1453, 0.1486, 0.1378], ["O", "8f", 0.1887, 0.2236, 0.6509]], "relaxed_in": "r²SCAN+U (U = 1 eV on Cr and 1 eV on Np)", "starting_structure": "a calculated one from the Alexandria database"}, "values": {"filled_shells": {"Hg 5d": {"electrons_per_atom": 9.8, "centre_eV": -5.59, "lower_mark_eV": -6.8, "upper_mark_eV": -3.1}, "Cr 3d": {"electrons_per_atom": 3.9, "centre_eV": -3.31, "lower_mark_eV": -5.5, "upper_mark_eV": -0.6}, "Np 6d": {"electrons_per_atom": 1.6, "centre_eV": -4.22, "lower_mark_eV": -5.9, "upper_mark_eV": -2.1}, "Np 5f": {"electrons_per_atom": 3.6, "centre_eV": -2.0, "lower_mark_eV": -4.1, "upper_mark_eV": -0.7}, "O 2p": {"electrons_per_atom": 4.7, "centre_eV": -3.22, "lower_mark_eV": -5.6, "upper_mark_eV": -1.3}}, "shares_within_0.3_eV_of_the_valence_band_top_percent": {"O 2p": 51, "Cr 3d": 28, "Np 5f": 9, "Hg 5d": 4, "Np 6d": 1, "the rest": 7}, "shares_within_0.3_eV_of_the_conduction_band_bottom_percent": {"Cr 3d": 56, "O 2p": 29, "Np 5f": 8, "Np 6d": 1, "Hg 5d": 1, "the rest": 5}, "shares_of_the_highest_filled_state_percent": {"O 2p": 54, "Cr 3d": 26, "Np 5f": 10, "Hg 5d": 4, "the rest": 7}, "shares_of_the_lowest_empty_state_percent": {"Cr 3d": 63, "O 2p": 24, "Np 5f": 7, "Np 6d": 1, "the rest": 4}, "other_spins_edge_below_the_valence_band_top_eV": 0.65, "other_spins_edge_above_the_conduction_band_bottom_eV": 1.47, "top_and_bottom_have_opposite_spins": false}, "ground_state": {"method": "r²SCAN+U", "program": "dft", "energy_above_hull_meV_per_atom": 85, "magnetic_order": "ferromagnetic", "kind_of_order_is_decided_in_this_method": false}, "notes_on_the_results": {"notes": ["The remaining notes are on the crystal's structure and ground state.", "The crystal's relaxation moved far from the starting structure.", "The crystal's relaxation began in space group P-31c with 18 atoms in the primitive cell, and didn't keep that symmetry.", "The magnetic order is undecided, since no other order was obtained on this structure.", "The electrons with a U may settle in several states, and this is the lowest that a search found in this cell."]}, "run_times": {"this_property": ["r²SCAN+U single point with density of states (18 atoms, 108 k-points, 864-point k-mesh for the density of states, spin-polarised): 3.3 min on 16 vCPUs (Intel Xeon)."]}}